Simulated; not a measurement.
{"formula": "V2(PO4)3", "space_group": "P2_1/c", "property": "surface energy and band edges", "of": {"face": "(0 0 1)", "termination": "O, with O at 0.24 Å and O at 1.12 Å beneath it as cut"}, "method": {"name": "r²SCAN+U (U = 1 eV on V) on a slab", "program": "dft"}, "notes": ["The cut isn't flat, but goes round some atoms.", "The cut breaks 5.7 P–O (1.51 to 1.55 Å) bonds per nm², for the two new faces together.", "In the slab, the orbitals that have a U started from the crystal's own filling. The free atoms were slightly shaken. The outer ions' other fillings weren't searched, and one may lie lower.", "The slab is bare and stoichiometric. A learned potential (PET-OMat) chose its cut and starting positions, from which r²SCAN+U relaxed it, with its middle held.", "The remaining notes are on the crystal's structure and ground state.", "r²SCAN+U can choose the wrong magnetic order, or give one to a crystal that really has none.", "A U can give moments to a compound with one d electron that really has none, as it does the metal SrVO₃, and VO₂, whose ions really pair."], "caution": "Some of these results are doubtful; see the notes after them.", "structure": {"cell": {"a": 8.287, "b": 8.469, "c": 14.202, "beta": 125}, "sites": [["V", "4e", 0.1286, 0.0311, 0.379], ["V", "4e", 0.3704, 0.0296, 0.1162], ["P", "4e", 0.0298, 0.6174, 0.6414], ["P", "4e", 0.2501, 0.1189, 0.6438], ["P", "4e", 0.4618, 0.7486, 0.9926], ["O", "4e", 0.0198, 0.7151, 0.1804], ["O", "4e", 0.0977, 0.5059, 0.7447], ["O", "4e", 0.0959, 0.0824, 0.6691], ["O", "4e", 0.1768, 0.0684, 0.9552], ["O", "4e", 0.1611, 0.0757, 0.5188], ["O", "4e", 0.1786, 0.61, 0.6123], ["O", "4e", 0.2714, 0.6546, 0.9428], ["O", "4e", 0.2846, 0.2014, 0.1592], ["O", "4e", 0.361, 0.1377, 0.4339], ["O", "4e", 0.4364, 0.0252, 0.7237], ["O", "4e", 0.4728, 0.6307, 0.5764], ["O", "4e", 0.4598, 0.6796, 0.394]], "relaxed_in": "r²SCAN+U (U = 1 eV on V)", "starting_structure": "a calculated one from the Materials Project", "slab": {"atoms": 68, "thickness_A": 11.6, "surface_cell": {"a": 8.29, "b": 8.47, "gamma": 90.0}}}, "values": {"surface_energy_J_per_m2": null, "ionisation_energy_eV": null, "electron_affinity_eV": null}, "ground_state": {"method": "r²SCAN+U", "program": "dft", "energy_above_hull_meV_per_atom": 27, "magnetic_order": "ferromagnetic", "kind_of_order_is_decided_in_this_method": false}, "notes_on_the_results": {"notes": ["The slab, or the cell that it's set against, may not have kept the crystal's state of spins and orbitals. So its figures are unreliable, and none is given as a value.", "The remaining notes are on the crystal's structure and ground state.", "The magnetic order is undecided, since the lowest states are too close to rank with confidence.", "The gap depends on the order: in r²SCAN+U and on the same k-points, another state, with opposed spins and no net moment, has a gap that is 0.10 eV wider."], "on_the_method": {"known_error": "None applies, since it gives no value."}}, "run_times": {"this_property": ["The learned potential PET-OMat, first guess at the structure, which DFT may not use (68 atoms): 27 s on 4 vCPUs (AMD EPYC).", "The learned potential PET-OMat, screening and relaxations of candidate slabs, 6 runs: from 12 s (at most 96 atoms) to 33 min (at most 200 atoms, 8 faces) on 16 vCPUs, summing to 56 min.", "r²SCAN+U relaxation in a fixed cell, 8 runs (spin-polarised): from 3.2 min (68 atoms, 9 k-points, cell with vacuum, 7 steps) to 31 min (136 atoms, 6 k-points, cell with vacuum, 19 steps) on 16 vCPUs (AMD EPYC), summing to 94 min.", "r²SCAN+U single point, 8 runs (spin-polarised): from 48 s (68 atoms, 60 k-points) to 5.6 min (136 atoms, 12 k-points, cell with vacuum) on 16 vCPUs (AMD EPYC), summing to 22 min.", "r²SCAN+U single point with band energies, 3 runs (spin-polarised): from 25 s (68 atoms, 8 k-points, bands at 1 k-point) to 8.8 min (136 atoms, 16 k-points, bands at 20 k-points, cell with vacuum) on 16 vCPUs (AMD EPYC), summing to 10 min.", "HSE06 single point with band energies (68 atoms, 8 k-points, bands at 1 k-point, spin-polarised): 95 s on 32 vCPUs (AMD EPYC).", "Together these used 49 vCPU-hours.", "These runs were for 4 cuts of its faces together."]}}